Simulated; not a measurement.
{"formula": "Ba3Al4O9", "space_group": "P-1", "property": "point defect", "of": {"defect": "La on Ba's site", "site": ["Ba", "2i", 0.1764, 0.5607, 0.1523]}, "method": {"name": "r²SCAN supercell at one k-point, searched from several starting structures in PBEsol, relaxed in VASP, given its energies by single points in our DFT code, corrected for its size, and set against HSE06's band edges", "program": "VASP 6.6.1 for the supercells' structures, with our DFT code for their energies, our DFT code for the band edges and the permittivity, and pydefect 0.10.1 for the correction", "known_error": "Twenty donors' levels were 0.15 eV from measured ones on average, but the seven deeper than 0.1 eV were 0.4 off and the worst 1.4; formation energies were 0.5 eV off for Schottky and Frenkel pairs, nearly all in halides, and a like calculation of neutral oxygen vacancies was 0.8 eV off. All those tests but the oxygen vacancies' had VASP's energies for the supercells, and not our DFT code's. The cells weren't relaxed again in our DFT code, which would usually change the energies only slightly."}, "notes": ["The remaining notes are on the crystal's structure and ground state.", "The gap in r²SCAN is typically 20 to 30% too narrow, by our tests."], "caution": "Some of these results are doubtful; see the notes after them.", "structure": {"cell": {"a": 6.934, "b": 8.154, "c": 9.764, "alpha": 85.05, "beta": 73.61, "gamma": 73.7}, "sites": [["Ba", "2i", 0.0485, 0.0545, 0.1945], ["Ba", "2i", 0.1764, 0.5607, 0.1523], ["Ba", "2i", 0.3032, 0.2176, 0.4627], ["Al", "2i", 0.2607, 0.7221, 0.433], ["Al", "2i", 0.3338, 0.5581, 0.7323], ["Al", "2i", 0.414, 0.1848, 0.8057], ["Al", "2i", 0.4339, 0.8225, 0.9112], ["O", "2i", 0.0386, 0.7902, 0.371], ["O", "2i", 0.2044, 0.6995, 0.6196], ["O", "2i", 0.2317, 0.382, 0.7913], ["O", "2i", 0.2809, 0.0292, 0.8796], ["O", "2i", 0.2953, 0.6813, 0.8825], ["O", "2i", 0.3101, 0.2308, 0.1939], ["O", "2i", 0.3985, 0.5183, 0.3546], ["O", "2i", 0.4162, 0.7982, 0.0947], ["O", "2i", 0.4236, 0.8656, 0.3731]], "relaxed_in": "r²SCAN", "starting_structure": "a guess, made by putting other elements into another crystal's structure, and relaxing or resizing it with learned potentials"}, "values": {"host_band_gap_eV": 5.42, "stable_charges": [1, 0], "further_charges_may_be_stable": true, "transition_levels": [{"charges": "+1/0", "above_valence_band_eV": null, "below_conduction_band_eV": null}], "formation_energy_with_fermi_level_at_valence_band_top_eV": {"+1": -3.6, "0": null}, "formation_energy_with_fermi_level_in_mid_gap_eV": -0.89, "growth_for_these_energies": {"favours_the_defect": "most", "chemical_potentials_from_elements_at_0_K_eV": {"La": -0.97, "Ba": -0.2}, "in_equilibrium_with": ["solid BaAl₂O₄ from the Materials Project", "solid Ba₇Al₁₀ from the Materials Project", "solid BaLaAlO₄ from the Materials Project"]}, "unpaired_electrons": {"+1": 0, "0": 1}}, "ground_state": {"method": "r²SCAN", "program": "our DFT code", "energy_above_hull_meV_per_atom": 0, "magnetic_order": "none"}, "notes_on_the_results": {"notes": ["Charges from +1 to −1 were calculated, in a supercell of 96 atoms whose images lie 12.1 Å apart. There, at one mean-value k-point, away from Γ, VASP relaxed 13 defect structures with PBEsol, and then, with r²SCAN, the best at each charge that the defect held. A relaxation stops, often at its first step in the second functional, once it is predicted to gain under 4 meV more in the first or 8 meV in the second, and that gain is counted. One that runs out of steps may have up to 50 meV left. The size correction (after Kumagai and Oba) uses a static permittivity of 8.7 to 10.1 by axis. Of three sites it is on the one that is lowest at a charge of +1, by 0.02 and 0.15 eV in PBEsol. Its other charges were started only there, and on another site its levels may differ.", "Aligned by the mean electrostatic potential, HSE06's valence-band top lies 0.78 eV below r²SCAN's, and its conduction-band bottom 0.24 eV above r²SCAN's, whose gap is 4.40 eV with the supercell's settings. Unless it is said below, a deep level stays put while those edges move, so its depth changes by that edge's shift.", "The formation energies and levels are from single points in our DFT code with r²SCAN, at the same k-point, on the structures that VASP relaxed: the perfect cell's and the defect's at charges of +1, 0 and −1, and also as the trapped electron distorts it. The elements' energies are our DFT code's too, as the chemical potentials are. The structures, the spins, the orbitals that decide which states count and the relaxation that follows a capture are VASP's. So are r²SCAN's own gap and band edges above.", "It isn't known whether the defect can turn negative.", "At a charge of +1, it has 6 O at 2.34 to 2.61 Å, where Ba had 6 O at 2.62 to 2.81 Å. At a charge of 0 the defect has the localised electron. 98% of its orbital is on one La. The La's 6 bonds to O, of 2.34 to 2.61 Å, lengthen by between 0.07 and 0.23 Å.", "The following capture's numbers are only for information, and aren't settled, since the energy of one of its two charges isn't. At a charge of 0 the defect can capture a hole from the valence-band top, which frees 4.27 eV. The atoms then move, by 2.9 amu^½ Å in mass-weighted distance, and give 1.17 eV to phonons, so the emission peaks at 3.11 eV. Of that relaxation, 0.39 eV is the correction for the cell's size, mostly for the ions' polarisation beyond it. The motion and its forces are only those within the cell. By the forces that set off that motion, the phonons' mean energy is 57 meV, and so the Huang–Rhys factor is 21. That makes the band 0.60 eV wide at half its height in the cold, and 0.68 eV at 300 K. The two states' parabolas cross 2.1 eV up, which is the classical barrier to capture without light. Any error in HSE06's gap passes into these energies.", "Where La has a partly filled d or f shell, its levels are less sure, since r²SCAN misplaces such a shell. At a charge of −1 the extra electrons spread widely from each of the search's usual starting structures that settled in PBEsol, whose conduction band lies too low. So four distorted starting structures were relaxed again at a k-point where that band lies 0.55 eV higher. None gave a settled structure with those electrons localised in the gap. A DX centre isn't ruled out.", "At a charge of 0 the electron settles on La, whose empty 4f levels r²SCAN puts too low, so that charge's energy and levels aren't settled.", "These numbers aren't settled, and are only for information. With the Fermi level at the valence-band top, the formation energy came out at 0.68 eV at a charge of 0. A localised carrier's energy is from an orbital of the distorted cell without it, and moves with its band edge from r²SCAN to HSE06. Counted from the valence-band top, the runs put the level (+1/0) at 4.27 eV.", "O₂ is taken as no richer than at 1000 K and 1 bar, and all else is at 0 K. With the Fermi level less than 3.60 eV above the valence-band top its energy is below zero, so it would form until it had pushed the Fermi level back.", "Only the nearest neighbours are listed, so longer bonds may be left out. HSE06 often makes so wide a gap too narrow, by a few tenths of an eV or, in the widest, by over 2 eV, so levels may lie further from one edge or both than is given, and one just inside the true gap may be missed. The edges' error also passes into the formation energies of charged states, and of those with a shallow or localised carrier.", "Since r²SCAN puts La's 4f levels too low, the charge of 0 may not be stable at all."]}, "run_times": {"this_property": ["Our DFT code, r²SCAN single point (32 atoms, 24 k-points): 9 s on 16 vCPUs (AMD EPYC).", "Our DFT code, r²SCAN single point, 5 runs (96 atoms, 1 k-point): from 26 s (charged cell) to 2.6 min (spin-polarised) on 4 vCPUs (Intel Xeon), summing to 7.3 min.", "Our DFT code, HSE06 single point with band energies (32 atoms, 12 k-points, bands at 1 k-point): 2.8 min on 16 vCPUs (AMD EPYC).", "Our DFT code, r²SCAN single point with band energies (32 atoms, 48 k-points, bands at 4 k-points): 15 s on 16 vCPUs (AMD EPYC).", "Our DFT code, r²SCAN single point with band energies (32 atoms, 48 k-points, bands at 13 k-points): 2.8 min on 4 vCPUs (Intel Xeon).", "Our DFT code, r²SCAN DFPT Γ-point phonons, permittivity and Born charges with their ground state (32 atoms, 24 k-points, further k-points of its own for the field's response): 89 s on 16 vCPUs (AMD EPYC).", "pydefect, finite-size charge corrections, 23 runs: 2 to 4 s each on 4 vCPUs, summing to 61 s.", "Its runs, timed or not, include those on the perfect crystal, and any on an element, but not those behind its hull of competing phases."]}}